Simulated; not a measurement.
{"formula": "Cr2Pd9Pt", "space_group": "P4/mmm", "property": "orbital make-up of the electronic states", "method": {"name": "r²SCAN, with Löwdin's projections of the states", "program": "our DFT code", "known_error": "In our tests on 61 crystals, our DFT code and VASP agreed within 0.05 eV on a centre and 1 point on a share nine times in ten, but another choice of orbitals often changes a share by 10 to 60% of itself, and typically moves a centre by 0.1 eV, or by 0.3 for an early metal's d and 0.7 for a metal's p."}, "notes": ["Our DFT code projects the states on free atoms' orbitals, made orthogonal by Löwdin's method, and our own script averages over energy, so counts and shares are approximate.", "A shell's centre is the mean energy of the middle 80% of its filled states, over all its element's atoms, and its marks are the means around their 10% and 90% points. Its count includes its share of the bonds, so a formally empty shell has one too.", "Energies are from the Fermi level, and states are counted down to −12 eV, or −17 for Cr 3d. A shell may have gaps between its marks, so its centre is a mean and needn't be a level. Weight in a distant band can pull a mark far out, and the centre too.", "Densities of states are of both spins, and are converged to about 5%, except beside narrow peaks and in dips. Those at the Fermi level are averaged over about 0.1 eV, so beside a steep edge they take in its tail.", "The rest of the states lies in shells that aren't named, such as most elements' outer s, or in no orbital, as between the atoms. Most metals' empty p shells aren't projected on, so their neighbours' counts and shares take in part of that weight.", "These states are calculated without spin–orbit coupling, which would split Pt 5d.", "The remaining notes are on the crystal's structure and ground state.", "r²SCAN puts the magnetic metals Cr, Fe and Co too low in energy beside many of their compounds, so one that has been made can seem unstable, most of all where that element is among its competing phases.", "r²SCAN can give a metal moments that are too large, or that the real one lacks, and can choose the wrong order."], "values": {"filled_shells": {"Cr 3d": {"electrons_per_atom": 4.8, "centre_eV": -1.91, "lower_mark_eV": -4.4, "upper_mark_eV": -0.3}, "Pd 4d": {"electrons_per_atom": 9.3, "centre_eV": -2.78, "lower_mark_eV": -4.8, "upper_mark_eV": -0.7}, "Pt 5d": {"electrons_per_atom": 9.0, "centre_eV": -2.77, "lower_mark_eV": -5.0, "upper_mark_eV": -0.5}}, "states_at_the_fermi_level_per_eV_per_atom": 1.43, "mean_states_per_eV_per_atom_in_ranges_from_the_fermi_level": {"−1.5 to 0 eV": 1.51, "−0.3 to 0 eV": 1.63, "0 to 0.3 eV": 1.03, "0 to 1.5 eV": 0.48}, "shares_at_the_fermi_level_percent": {"Pd 4d": 66, "Cr 3d": 19, "Pt 5d": 9, "the rest": 6}, "states_at_the_fermi_level_per_eV_per_atom_of_its_element": {"Cr 3d": 1.62, "Pd 4d": 1.26, "Pt 5d": 1.58}}, "structure": {"cell": {"a": 3.889, "c": 11.738}, "sites": [["Cr", "2g", 0, 0, 0.3336], ["Pd", "1c", 0.5, 0.5, 0], ["Pd", "2e", 0, 0.5, 0.5], ["Pd", "2h", 0.5, 0.5, 0.3356], ["Pd", "4i", 0, 0.5, 0.1708], ["Pt", "1a", 0, 0, 0]], "relaxed_in": "r²SCAN", "starting_structure": "a calculated one from the Alexandria database"}, "ground_state": {"method": "r²SCAN", "program": "our DFT code", "energy_above_hull_meV_per_atom": 25, "magnetic_order": "antiferromagnetic"}, "notes_on_the_results": {"notes": ["Within 1.5 eV of the Fermi level the density of states, per eV and atom and averaged over about 0.1 eV, is highest (1.80) at the lower end of that range. Within 1.5 eV of the Fermi level it is lowest (0.29) at +0.65 eV."]}, "run_times": {"this_property": ["Our DFT code, r²SCAN single point with density of states (24 atoms, 147 k-points, 864-point k-mesh for the density of states, spin-polarised): 2.3 min on 16 vCPUs (AMD EPYC)."]}}